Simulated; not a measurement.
{"formula": "ScAlF6", "space_group": "Fm-3m", "property": "spin–orbit splittings at the band edges", "method": {"name": "r²SCAN with spin–orbit coupling", "program": "dft", "known_error": "In our tests on 11 semiconductors with no atom heavier than tellurium, r²SCAN's split-off energies were typically 5% under the measured ones (in Carrier and Wei, arXiv:cond-mat/0403409), while its gaps are usually too narrow, and its spin splittings have had only one test against measurement (Sakano et al., arXiv:1205.3005)."}, "notes": ["The bands, and so the gap, were made self-consistent with spin–orbit coupling, with no atom moved.", "The crystal has an inversion, which with time reversal keeps every level twofold, so no band's spins are split.", "The remaining notes are on the crystal's structure and ground state.", "The gap of a halide in r²SCAN is typically 25 to 35% too narrow, by our tests."], "structure": {"cell": {"a": 7.626}, "sites": [["Sc", "4a", 0, 0, 0], ["Al", "4b", 0.5, 0.5, 0.5], ["F", "24e", 0.2636, 0, 0]], "relaxed_in": "r²SCAN", "starting_structure": "a calculated one, made by putting other elements into a structure from the Materials Project or the Crystallography Open Database and relaxing it with the learned potential PET-OMat"}, "values": {"r²SCAN_gap_without_the_coupling_eV": 7.34, "r²SCAN_gap_with_the_coupling_eV": 7.32, "valence_top_at": "Γ", "conduction_bottom_at": "Γ", "valence_split_off_energy_eV": 0.033, "valence_spin_splitting_meV": 0, "valence_spin_splitting_coefficient_α_eV_Å": 0, "conduction_split_off_energy_eV": 0.024, "conduction_spin_splitting_meV": 0, "conduction_spin_splitting_coefficient_α_eV_Å": 0}, "ground_state": {"method": "r²SCAN", "program": "dft", "energy_above_hull_meV_per_atom": 0, "magnetic_order": "none"}, "notes_on_the_results": {"notes": ["Without the coupling, the valence edge at Γ is a threefold level. With it, the edge there is fourfold, counting spins, and a twofold level lies 33 meV lower, which is the split-off energy.", "Without the coupling, the conduction edge at Γ is a threefold level. With it, the edge there is fourfold, counting spins, and a twofold level lies 24 meV higher, which is the split-off energy."]}, "run_times": {"this_property": ["r²SCAN+SOC single point with band energies (8 atoms, 5×5×5 k-mesh, with a search for the band edges over many further k-points): 4 s on 16 vCPUs (AMD EPYC)."]}}